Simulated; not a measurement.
{"property": "migration barrier of a dopant or an impurity", "host": "ZrO2", "host_structure": "monoclinic", "guest": "Ge", "defect": "interstitial Ge", "charge": 0, "unpaired_electrons": 0, "choice_of_charge": "A rough first look in r²SCAN tried the charges +4, +2 and 0. This one was taken as the lowest of those over part of the gap. It needn't be the stable one at a given Fermi level.", "definition": "The highest point of the lowest path that was found on which the guest can travel without end in at least one direction, counted from the defect's lowest form (a form is a relaxed local minimum), at a fixed charge and spin. As for diffusion in equilibrium, the path needn't pass through that form, though a guest that starts there has to get out of it first. The guest may take a host atom's site while that atom stays beside it (within 3.3 Å for the lowest form, unless the path has a lower one, and about 4.7 Å on the way, or 0.3 Å more in the larger cell). It leaves out the energy to form the defect, and any trapping at others.", "method": "Plane-wave PAW DFT in our DFT code, on the host's r²SCAN lattice, with the supercell fixed and all atoms free. Forms were relaxed from many starts and joined by climbing-image elastic bands, in r²SCAN at 420 eV, in 96 sites with one mean-value k-point. The search then went on from its low forms and hops in 240 sites with the Γ point. In all it took 141 relaxations and 103 bands in r²SCAN. r²SCAN's barrier is from single points on the deciding structures, at 520 eV with one mean-value k-point. HSE06's adds to each of those the change from r²SCAN to HSE06 in the 96-site cell, where both relaxed the forms and the bands. HSE06 had no search of its own. The barrier has no spin polarisation. Single points at 420 eV, with the searches' k-points, then tested the lowest form and the highest saddle against r²SCAN's triplet and, if that lay under 2.5 eV above, against a start with opposite spins. Warnings about magnetism can come from those. There is no zero-point, thermal, spin–orbit or added dispersion term.", "known_errors": "Against measured barriers of interstitials, r²SCAN missed 13 in covalent semiconductors, mostly silicon, by 0.11 eV on average (at worst 0.75 too low); 5 of H, Li and He in TiO₂, SnO₂ and In₂O₃ by 0.42 eV on average (at worst 1.15 too low); and 10 loosely measured ones, most in nitrides, by 0.43 eV on average (at worst 1.15 too low). HSE06 did about as well. None was of a halogen or in HfO₂, ZrO₂ or Al₂O₃, and a measured barrier can include trapping or be along a harder direction. The search can miss a lower form or path. A second one, with other random starts and twice the effort, moved 3 of 97 barriers by over 0.1 eV. VASP, on the same structures, came within 0.02 eV of 18 r²SCAN barriers of closed-shell defects in hosts with a gap, on average, and 0.11 at worst.", "migration_barrier_eV": {"r2SCAN": 2.63, "HSE06": 2.58}, "r2SCAN_barrier_is_for_travel": "within the (1 0 0) plane", "directions": {"about": "These are r²SCAN's as relaxed, and those by extent count from form A. Directions and planes are in the conventional cell, and stand for their equivalents, which together may span more dimensions than one path does. All but the lowest had a lighter search, and so are upper bounds.", "r2SCAN_barriers_by_extent_of_travel_eV": {"within the (1 0 0) plane": 2.63, "in all three dimensions": 2.8}}, "path": {"about": "Structures and energies here are r²SCAN's as relaxed, before the final single points, and energies count from form A. A letter stands for all of a form's copies by symmetry, and a hop may be taken either way. Up to five of the lowest forms are listed, with those on the path. Other atoms than those named may lie well off their sites.", "forms": {"A": {"r2SCAN_energy_eV": 0.0, "is": "Ge between the sites. Nearest to the guest are 4 O at 2.12 to 2.19 Å and 2 Zr at 2.49 Å."}, "B": {"r2SCAN_energy_eV": 1.45, "is": "Ge 0.8 Å from a site of Zr, with a displaced Zr atom 2.5 Å from it. Nearest to the guest are 3 O at 1.82 to 1.87 Å."}, "C": {"r2SCAN_energy_eV": 1.59, "is": "Ge between the sites, with a displaced Zr atom 2.6 Å from it. Nearest to the guest are 3 O at 1.91 to 2.24 Å."}, "D": {"r2SCAN_energy_eV": 1.73, "is": "Ge between the sites, with a displaced Zr atom 2.6 Å from it. Nearest to the guest are 2 O at 1.93 to 1.95 Å and 1 O at 2.28 Å."}, "E": {"r2SCAN_energy_eV": 1.81, "is": "Ge between the sites, with a displaced Zr atom 2.5 Å from it. Nearest to the guest are 3 O at 1.89 to 2.19 Å."}}, "hops": [{"hop": 1, "between": ["A", "E"], "largest_moves": "Ge by 2.0 Å and Zr by 1.6 Å", "r2SCAN_energies_along_it_eV": [0.0, 0.2, 1.11, 2.19, 2.63, 2.55, 2.13, 1.81], "is_the_highest": true, "its_moments_or_occupations_change_on_the_way": true}, {"hop": 2, "between": ["C", "E"], "largest_moves": "Ge by 1.2 Å", "r2SCAN_energies_along_it_eV": [1.59, 1.71, 2.08, 2.63, 2.03, 1.81]}, {"hop": 3, "between": ["A", "C"], "largest_moves": "Ge by 2.7 Å and Zr by 1.4 Å", "r2SCAN_energies_along_it_eV": [0.0, 0.32, 0.96, 1.11, 1.43, 1.78, 2.14, 1.75, 1.59]}], "a_sequence_of_hops_that_repeats": [1, 2, 3], "at_the_highest_saddle": "Nearest to the guest are 2 O at 1.90 to 1.91 Å."}, "r2SCAN_as_relaxed_by_sites_in_the_supercell_eV": {"96": 2.75, "240": 2.63, "96, for the larger cell's form and saddle": 2.75}, "structures": {"about": "The cells are the host's r²SCAN ones. The atoms are those within 4.5 Å of the guest, in Å from it, as r²SCAN relaxed them. The saddle needn't lie beside the lowest form.", "space_group": "P2_1/c (14)", "conventional_cell_ang": [[5.154, 0.0, 0.0], [0.0, 5.226, 0.0], [-0.872, 0.0, 5.259]], "supercell_ang": [[-3.41, 10.451, -10.518], [3.41, 10.451, 10.518], [14.59, 0.0, 5.259]], "lowest_form": ["Ge 0.00 0.00 0.00", "O -0.05 -0.99 1.88", "O 0.05 1.00 -1.88", "O 0.53 -1.88 -0.93", "O -0.54 1.90 0.93", "Zr 1.89 -0.15 -1.61", "Zr -1.89 0.17 1.61", "O -2.51 -1.36 0.16", "O 2.50 1.37 -0.16", "Zr 1.29 -2.45 1.08", "Zr -1.29 2.45 -1.07", "O 2.90 -1.28 0.07", "O -2.91 1.29 -0.07", "Zr -1.27 -2.87 -1.10", "Zr 1.26 2.88 1.10", "O -1.88 -1.32 -2.47", "O 1.88 1.34 2.47", "O -0.48 -3.50 0.81", "O 0.48 3.51 -0.81", "O 0.98 -0.83 -3.46", "O -0.98 0.85 3.46", "Zr 3.49 0.24 1.49", "Zr -3.49 -0.23 -1.49", "Zr 0.78 -0.22 3.73", "Zr -0.79 0.23 -3.73", "O 2.36 -1.34 2.70", "O -2.36 1.35 -2.70", "O -2.85 -1.35 2.80", "O 2.85 1.36 -2.80", "O 3.36 -1.38 -2.57", "O -3.37 1.39 2.57"], "highest_saddle": ["Ge 0.00 0.00 0.00", "O -1.19 -0.35 1.44", "O -0.44 -0.90 -1.63", "O 2.33 -0.19 -0.77", "Zr 0.00 -2.21 1.13", "Zr 0.90 0.74 -2.26", "O 1.41 -0.63 2.35", "O 1.50 2.29 -0.73", "Zr 2.58 1.01 0.91", "O -1.40 2.60 0.30", "O 0.99 2.10 1.94", "Zr -2.65 1.08 1.02", "O -0.90 1.79 -2.43", "O -1.47 -2.87 0.03", "O -3.20 -0.44 -0.45", "Zr -0.05 0.60 3.28", "O 1.38 -3.10 -0.49", "Zr -2.16 -2.02 -1.75", "Zr 0.38 3.66 0.55", "O -1.79 1.71 2.88", "Zr 2.98 -1.95 -1.61", "O 2.41 -0.53 -3.22", "O 0.09 0.03 -4.13", "O 1.26 -3.28 2.22", "Zr -2.11 3.22 -1.62", "O -2.80 -0.49 -3.11", "O -1.28 -0.83 4.02", "O -3.72 2.10 -0.65", "O -3.72 -0.52 2.22", "O -0.94 -3.54 -2.41", "O -1.51 -3.21 2.68", "O 1.97 2.21 -3.36", "O 4.31 -0.09 1.29"]}, "warnings_in_any_run_including_those_set_aside": {"cutoff_below_recommended": "The cutoff of 420 eV is below the recommended 500 eV.", "changed_orbitals": "An atom's p, d or f electrons moved to other orbitals or atoms between two SCF runs.", "neb_electronic_states": "The barrier may be based on energies from two different electronic states.", "neb_end_point": "The last end point has a residual force of 0.0667 eV/Å, so the barrier from this end point is underestimated.", "lost_moment": "An atom or the cell lost its initial magnetic moment."}, "run_times": ["a first look at one charge, with several r²SCAN relaxations side by side, in our DFT code (97 atoms): 312 s on 16 vCPUs (AMD EPYC).", "a stretch of the search, which is many r²SCAN relaxations and elastic bands, in our DFT code, 4 runs (97 to 241 atoms): 3,382 to 6,799 s each on 16 vCPUs (AMD EPYC).", "r²SCAN single point, in our DFT code, 2 runs (97 atoms): 18 to 26 s each on 16 vCPUs (AMD EPYC).", "r²SCAN single point, at the higher cutoff and on the finer mesh, in our DFT code, 4 runs (241 atoms): 75 to 96 s each on 16 vCPUs (AMD EPYC).", "relaxations in r²SCAN and then in HSE06, in our DFT code (97 atoms): 95 s on 16 vCPUs (AMD EPYC).", "elastic bands in r²SCAN and then in HSE06, with their ends' relaxations, in our DFT code, 3 runs (97 atoms): 620 to 743 s each on 16 vCPUs (AMD EPYC).", "HSE06 single point, in our DFT code (97 atoms): 81 s on 16 vCPUs (AMD EPYC).", "r²SCAN single points that test a closed shell against spin-polarised states, in our DFT code (241 atoms): 305 s on 16 vCPUs (AMD EPYC).", "r²SCAN and HSE06 single points that test a closed shell against spin-polarised states, in our DFT code, 2 runs (97 atoms): 397 to 481 s each on 16 vCPUs (AMD EPYC)."]}